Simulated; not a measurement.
{"step": "Si–H + H in a bond of the channel → bare Si + H₂, in a cell of charge −1", "site": "a dangling bond on Si, backed by two Ge and one Si", "place": "0.6 Å into the Si₀.₇₅Ge₀.₂₅ from interface 4, the lower (001) face of Si₀.₇₅Ge₀.₂₅ under SiO₂", "stack": "HfO₂/SiO₂ on Si₀.₇₅Ge₀.₂₅(001)", "series": ["H that takes the H off one passivated site (at H116, a dangling bond on Si, backed by two Ge and one Si) in a stack of HfO₂/SiO₂ on Si₀.₇₅Ge₀.₂₅(001), by that H", "the step X–H + H in a bond of the channel → bare X + H₂, in a cell of charge −1 (X is the site's own atom), at the dangling bonds in a stack of HfO₂/SiO₂ on Si₀.₇₅Ge₀.₂₅(001)"], "model": "The clean cell has 289 atoms and is 10.9 × 10.9 Å in the plane. It repeats 16 Å of Si₀.₇₅Ge₀.₂₅, 6 Å of amorphous SiO₂, 10 Å of amorphous HfO₂ and 6 Å of amorphous SiO₂, with no vacuum. The cell is a periodic stack of 16 Å of Si₀.₇₅Ge₀.₂₅(001), at Si's r²SCAN lattice in the plane, and 10 Å of amorphous HfO₂, of about 9.5 g/cm³, with 6 Å of amorphous SiO₂ between them on each side. The alloy is ordered, and its outermost plane on each face is all Si. The channel's two faces have 24 Si–O and 4 Si–H bonds, and 2 Si–Si between their own atoms. The film has just enough oxygen to close every shell. The learned potentials NEP89 and PET-MAD melted the film and cooled it over about 160 ps, with restraints that kept the faces' chosen bonds, the layers and a small dipole, and kept it from crystallising. It was chosen from several such quenches for a clean gap and a weak field in the channel, in r²SCAN, as HfO₂/SiO₂ on Si(001), whose elements were then changed. r²SCAN made and undid 12 defects in it, to let it settle, and relaxed its atoms and its period. A real interface has many local structures, and this is only one model.", "method": "Plane-wave PAW DFT in our DFT code, with waves that fade out about a cutoff of 510 eV and end at 561, the one k-point (¼, ¼, ¼) and 0.01 eV of Gaussian smearing. A model of springs sketched routes for this step, with its possible partners and the sides from which they meet. A learned potential followed those, and proposed 4 routes. The meta-GGA r²SCAN took a single point at each one's top, and relaxed the ends of each, with all atoms free in a fixed lattice. It ran a climbing-image nudged elastic band of five inner images on 2 of them, and the one with about the lowest top is given, with a preference for the named bonds and for low ends. That path dipped under an end, so it was run again from the dip. The screened hybrid HSE06 then relaxed that route's ends and band again. The values in the double range-separated hybrid HISS are single points on HSE06's structures. A charge's periodic images are removed by this study's own solution of Komsa and Pasquarello's model for layered dielectrics. A band edge is the bulk's in the same functional, lined up by the potential in its layer. Every functional's start, top and end were solved with a search for lower electronic states. This is one step at one site of one model, and another mechanism can be lower. The energies have no vibrations, tunnelling or temperature.", "known_errors": "Against 10 measured activation energies of H₂'s reaction with dangling bonds and of the H's loss, with zero-point terms, HSE06 was 0.35 eV off on average (16% of their size). That missed our marks, but beat predicting no change between like cases. The others' mean misses were: HISS 0.36 eV (17%), r²SCAN 0.39 eV (18%). At the Si and Ge of a channel, its barriers counted from H₂ in the gas were on average 0.33 eV too low (21%), and its energies to free an H atom 0.48 eV too high (18%). Some of the measured barriers count from H₂ dissolved in the oxide, which could move that first error by 0.1 eV (6%) either way. Those are all in Si, SiGe, SiC or SiO₂, and no other material's, passivant's or step's energy was checked. This stack's HSE06 barrier for holes from amorphous HfO₂ into amorphous SiO₂, as a mean over its interfaces, is 0.54 eV (53%) under the median of 2 laboratories' measurements. In 162 cases drawn at random, a wider search from another seed found a top over 0.1 eV lower in r²SCAN for 11, by up to 1.05 eV (65% of its barrier). In 124 cases, VASP's r²SCAN barrier on the same structures differed by 0.01 eV on average (0.9%). A site alone was relaxed once from the clean stack's structure, with no search for lower forms. ", "notes": ["In HSE06 and r²SCAN H291 starts on Si243 alone, and not midway in a bond."], "conventions": "The reaction energy is the end's less the start's. Each is this route's own local minimum, with the reactants or the products side by side, and their lowest form can lie well under it. Atoms keep their numbers in the clean stack, but for added ones and the site's own H, which follow those, and z runs across the layers. Each near atom is given in one periodic image, so a bond may cross the cell's edge. An IAO charge is an atom's charge in our DFT code's intrinsic atomic orbitals. This thin cell's gap is wider than the bulk's, so it can hold a carrier on atoms that it would leave in a thick layer.", "bonds_in_HSE06": {"broken": ["Si6–H290", "Si243–H291"], "formed": ["H290–H291"]}, "barrier_eV": {"HSE06": 1.07, "HISS": 1.29, "r²SCAN": 1.0}, "reverse_barrier_eV": {"HSE06": 0.38, "HISS": 0.47, "r²SCAN": 0.3}, "reaction_energy_eV": {"HSE06": 0.69, "HISS": 0.81, "r²SCAN": 0.7}, "eV over the neutral dangling bond alone, H₂ in the gas and an electron at the conduction edge of Si₀.₇₅Ge₀.₂₅": {"start": {"HSE06": -0.74, "HISS": -0.85, "r²SCAN": -0.67}, "top": {"HSE06": 0.33, "HISS": 0.43, "r²SCAN": 0.33}, "end": {"HSE06": -0.05, "HISS": -0.04, "r²SCAN": 0.03}}, "agreement_of_the_functionals": {"spread_of_the_barrier": "0.29 eV, or 27% of HSE06's barrier", "all_give_the_reaction_energy_one_sign": true}, "paths": {"HSE06": {"distance_along_it_angstrom": [0.0, 0.68, 0.98, 1.54, 2.1, 2.89, 3.1], "uncorrected_energy_eV": [0.0, 0.18, 0.44, 1.05, 0.82, 0.69, 0.68], "lengths_angstrom": {"Si6–H290": [1.47, 1.49, 1.52, 1.9, 2.26, 2.53, 2.48], "Ge9–H291": [3.53, 3.53, 3.48, 3.35, 3.35, 3.29, 3.3], "Si243–H291": [1.48, 1.49, 1.5, 1.75, 2.13, 2.5, 2.53], "H290–H291": [2.32, 1.8, 1.52, 0.92, 0.77, 0.75, 0.75]}}, "r²SCAN": {"distance_along_it_angstrom": [0.0, 0.49, 1.03, 1.6, 2.08, 2.51, 2.97], "uncorrected_energy_eV": [0.0, 0.07, 0.45, 0.98, 0.83, 0.72, 0.69], "lengths_angstrom": {"Si6–H290": [1.47, 1.48, 1.54, 1.94, 2.24, 2.4, 2.48], "Ge9–H291": [3.52, 3.55, 3.5, 3.36, 3.35, 3.34, 3.32], "Si243–H291": [1.48, 1.48, 1.5, 1.78, 2.13, 2.4, 2.53], "H290–H291": [2.3, 1.99, 1.5, 0.89, 0.77, 0.76, 0.75]}}}, "hydrogen's_vibrations_in_r²SCAN": {"moving_atoms_with_all_others_held": ["H290", "H291"], "harmonic_modes_per_cm": {"start": [574, 597, 907, 1112, 2158, 2253], "top": [263, 764, 886, 1045, 1233, 2165], "end": [366, 407, 499, 601, 667, 4215]}, "note": "The top's unstable mode needs atoms that are held here, so it isn't among these, and the top's zero-point term keeps a mode too many.", "zero_point_energy_to_add_eV": {"barrier": {"H": -0.077, "D": -0.055}, "reverse_barrier": {"H": -0.025, "D": -0.018}, "reaction_energy": {"H": -0.052, "D": -0.037}}}, "rates": {"about": "Estimates as (kT/h) exp(−barrier/kT), with any zero-point term above, and with no entropy or tunnelling. They are for atoms that already lie as at that end, so the supply of a reactant isn't in them. A barrier under 0.15 eV has none, nor has a path with no top between its ends, or an end that is held or that lies over a dip. The isotope ratio is from the harmonic partition functions of the modes above. An error of 0.1 eV is a factor of 18 at 125 °C, and of 6 at 400 °C.", "forward at 125 °C": {"log10_per_second": {"HSE06": 0.3, "HISS": -2.4, "r²SCAN": 1.2}, "spread_in_decades": 3.6, "rate_over_that_with_D_for_every_moving_H": 1.7}, "forward at 400 °C": {"log10_per_second": {"HSE06": 5.7, "HISS": 4.1, "r²SCAN": 6.2}, "spread_in_decades": 2.1, "rate_over_that_with_D_for_every_moving_H": 1.3}, "reverse at 125 °C": {"log10_per_second": {"HSE06": 8.4, "HISS": 7.3, "r²SCAN": 9.4}, "spread_in_decades": 2.1, "rate_over_that_with_D_for_every_moving_H": 1.6}, "reverse at 400 °C": {"log10_per_second": {"HSE06": 10.5, "HISS": 9.8, "r²SCAN": 11.1}, "spread_in_decades": 1.3, "rate_over_that_with_D_for_every_moving_H": 1.5}}, "electrons_in_HSE06": {"gap of Si₀.₇₅Ge₀.₂₅, eV": 0.91, "start": {"iao_charges": {"H290": -0.06, "H291": -0.21, "Si6": 0.12, "Si1": 1.13, "Ge9": -0.17}}, "top": {"iao_charges": {"H290": 0.08, "H291": -0.12, "Si6": -0.2, "Si1": 1.09, "Ge9": -0.15}, "localised orbitals over the valence edge of Si₀.₇₅Ge₀.₂₅": [{"eV": -0.3, "spin": "both", "filling": 1.0, "largest_shares": {"Si6": 0.25, "H290": 0.11, "H291": 0.09, "Ge9": 0.05}}]}, "end": {"iao_charges": {"H290": -0.01, "H291": 0.0, "Si6": -0.29, "Si1": 1.06, "Ge9": -0.14}, "localised orbitals over the valence edge of Si₀.₇₅Ge₀.₂₅": [{"eV": 0.11, "spin": "both", "filling": 1.0, "largest_shares": {"Si6": 0.38, "Si5": 0.07}}]}}, "ends_in_HSE06": {"start": [{"atom": "H290", "bonds_angstrom": {"Si6": 1.473}}, {"atom": "H291", "bonds_angstrom": {"Si243": 1.48}}, {"atom": "Si6", "bonds_angstrom": {"H290": 1.473, "Ge16": 2.358, "Ge9": 2.361, "Si5": 2.394}, "bond_angles_degrees": [105.1, 105.9, 108.6, 110.9, 111.4, 114.5]}, {"atom": "Si1", "bonds_angstrom": {"O111": 1.623, "O109": 1.633, "Ge9": 2.342, "Ge10": 2.414}, "bond_angles_degrees": [94.6, 105.8, 107.2, 108.9, 112.0, 126.1]}, {"atom": "Ge9", "bonds_angstrom": {"Si1": 2.342, "Si6": 2.361, "Si22": 2.362, "Ge17": 2.426}, "bond_angles_degrees": [98.1, 101.6, 110.4, 110.4, 115.8, 121.4]}], "end": [{"atom": "H290", "bonds_angstrom": {"H291": 0.751}}, {"atom": "H291", "bonds_angstrom": {"H290": 0.751}}, {"atom": "Si6", "bonds_angstrom": {"Si5": 2.385, "Ge16": 2.399, "Ge9": 2.404}, "bond_angles_degrees": [95.1, 98.1, 101.7]}, {"atom": "Si1", "bonds_angstrom": {"O109": 1.634, "O111": 1.665, "Ge9": 2.341, "Ge10": 2.418}, "bond_angles_degrees": [94.9, 104.4, 106.1, 111.7, 112.1, 126.8]}, {"atom": "Ge9", "bonds_angstrom": {"Si1": 2.341, "Si22": 2.356, "Si6": 2.404, "Ge17": 2.445}, "bond_angles_degrees": [96.3, 106.4, 107.5, 108.4, 112.5, 125.5]}]}, "near_atoms_in_HSE06_angstrom": {"start": {"H291": [0.21, -0.08, -0.21], "H290": [-1.99, 0.16, 0.51], "Si243": [0.21, -1.3, -1.04], "O276": [-1.39, -0.69, -1.69], "O111": [0.22, -2.45, 0.22], "O194": [1.9, -1.16, -1.36], "O113": [1.08, 2.45, 0.29], "Si6": [-2.41, -0.28, 1.86], "O109": [2.21, -1.15, 1.5], "Si1": [0.95, -2.18, 1.64], "O157": [0.66, 1.77, -2.2], "Si203": [0.64, 3.01, -1.17], "Ge9": [-0.57, -1.12, 3.08], "Si131": [-2.79, -0.01, -1.96], "O232": [0.13, -2.45, -2.33], "Si228": [3.44, -0.79, -1.27], "O213": [-3.09, 1.49, -1.42], "O112": [3.78, 0.22, -0.01], "Si2": [3.4, -0.04, 1.58], "Si3": [1.35, 3.23, 1.69], "O161": [-4.07, -0.83, -1.43], "Ge17": [0.89, 0.35, 4.34], "Ge16": [-3.24, 1.53, 3.12], "Si5": [-4.03, -2.04, 1.87], "O115": [-4.41, -2.67, 0.41], "Ge10": [2.17, -3.8, 2.95], "Si22": [-1.76, -2.54, 4.54]}, "top, those over 0.1 Å from the start": {"H291": [0.0, 0.0, 0.0], "H290": [-0.81, 0.0, 0.43], "O111": [0.19, -2.35, 0.25], "O194": [1.76, -0.92, -1.31], "Si6": [-2.29, -0.22, 1.62], "O232": [0.18, -2.55, -2.29], "Si228": [3.36, -0.68, -1.24], "O112": [3.73, 0.3, 0.01], "Ge16": [-3.17, 1.49, 3.04], "Si5": [-3.96, -1.95, 1.84]}, "end, those over 0.1 Å from the start": {"H291": [0.48, 0.48, 0.36], "H290": [-0.23, 0.3, 0.54], "Si243": [0.21, -1.52, -1.17], "O276": [-1.14, -0.62, -1.58], "O111": [0.18, -2.29, 0.25], "O194": [1.74, -0.93, -1.32], "O113": [1.19, 2.55, 0.26], "Si6": [-2.43, -0.21, 1.55], "Si1": [0.9, -2.08, 1.73], "Si203": [0.72, 3.07, -1.19], "Ge9": [-0.73, -1.03, 3.04], "Si131": [-2.66, -0.02, -1.83], "O232": [0.18, -2.67, -2.33], "Si228": [3.36, -0.68, -1.24], "O213": [-3.01, 1.47, -1.36], "O112": [3.69, 0.31, 0.01], "O161": [-3.91, -0.94, -1.41], "O115": [-4.53, -2.65, 0.46]}}, "other_routes_in_r²SCAN": ["Its top lies 0.74 eV over the given one's."], "run_times": ["r²SCAN relaxation in our DFT code (289 atoms): 197 s on 16 vCPUs (AMD EPYC).", "r²SCAN single point with a search for lower states in our DFT code, 5 runs (288 to 290 atoms): 210 to 334 s each on 32 vCPUs (AMD EPYC, Intel Xeon).", "sketches of the reaction's routes from a model of springs: 3 s on 2 vCPUs (Intel Xeon).", "searches for saddles and their ends with a learned potential, and not DFT (290 atoms): 102 s on one shared H100.", "r²SCAN single point in our DFT code, 4 runs (290 atoms): 83 to 270 s each on 16 vCPUs (AMD EPYC, Intel Xeon).", "r²SCAN relaxation of a reaction's end in our DFT code, 8 runs (290 atoms): 175 to 510 s each on 16 vCPUs (AMD EPYC, Intel Xeon).", "r²SCAN elastic band in our DFT code, 2 runs (290 atoms): 937 to 3,485 s each on 32 vCPUs (Intel Xeon).", "r²SCAN relaxation of a reaction's end in our DFT code, 2 runs (290 atoms): 13 to 14 s each on one H100.", "r²SCAN elastic band in our DFT code (290 atoms): 56 s on one H100.", "r²SCAN relaxation of a reaction's end in our DFT code (288 atoms): 202 s on 32 vCPUs (AMD EPYC).", "HSE06 relaxation in our DFT code (289 atoms): 642 s on 32 vCPUs (AMD EPYC).", "HSE06 single point with a search for lower states in our DFT code, 2 runs (288 to 289 atoms): 67 to 87 s each on one H200.", "HSE06 relaxation of a reaction's end in our DFT code, 2 runs (290 atoms): 24 s each on one H100.", "HSE06 elastic band in our DFT code (290 atoms): 172 s on one H100.", "HSE06 single point with a search for lower states in our DFT code, 3 runs (290 atoms): 79 to 89 s each on one H100.", "HSE06 relaxation of a reaction's end in our DFT code (288 atoms): 43 s on one H200.", "HISS single point with a search for lower states in our DFT code, 4 runs (289 to 290 atoms): 96 to 118 s each on one H100.", "HISS single point with a search for lower states in our DFT code (288 atoms): 80 s on one H200.", "r²SCAN displacements of hydrogen in our DFT code, 3 runs (290 atoms): 694 to 1,521 s each on 16 vCPUs (AMD EPYC, Intel Xeon)."]}